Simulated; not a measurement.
{"material": "amorphous SiO₂/largely crystalline HfO₂ with an oxide layer of 75% Ge and 25% Pr", "family": "dipole layers between amorphous silica and largely crystalline hafnia", "design": {"dopant": "Ge", "codopant": "Pr", "share": 25}, "added_cations_1e14_per_cm2": {"Ge": 5.44, "Pr": 1.81}, "method": "Learned potentials made this structure. NEP89 quenched the two films, and PET-MAD relaxed them, and then, with every mass set to 25 u, melted the middle of the stack at 5000 K, held it at 3200 K for 4.5 ps, cooled it to 1400 K in 9 ps and then to 100 K, and relaxed it. r²SCAN in our DFT code at 500 eV (PAW, Γ point, dipole correction) then relaxed it for up to 12 steps, towards 0.12 eV/Å. Atoms tagged 0 stayed where the potentials put them, and those tagged 2 moved as one body. The undoped stacks' and crystalline oxides' values were calculated beforehand in our DFT code, with the same PAW files. A threshold shift is the vacuum step of a blank, which is the same stack with a layer of HfO₂, less this stack's. The learned potential is poor for open 4f shells, so it melted La in place of Pr, and only the DFT relaxation tells the two apart. There Pr is trivalent, with its 4f electrons held in the core, so their levels are left out of the gap.", "check_against_measurements": "This method missed its check: for six elements, differences between mean shifts were 0.32 V off, where 0.25 was allowed and predicting no change gives 0.44. That supports a large change's direction, and not its size. The other quantities are unchecked. No measured shift was compared for Ge. No measured shift was compared for Pr.", "limits": "There is no silicon channel, gate metal or fixed charge, and the layer was put at the interface by hand. The potentials have no explicit long-range electrostatics. PET-MAD's energies favour large dipoles more than r²SCAN's do, so it probably exaggerates differences between layers. The slab's free faces can set its gap. The melt's height is fixed by an assumed volume for each oxide, which the added thickness mostly repeats.", "note": "This is one small glass. Its step scatters from glass to glass by 0.6 to 1.2 V, depending on the layer, so only the mean of many is a prediction. A state's shares are as our DFT code divides it among the atoms, and another division would give other shares.", "caution": "Some of these results are doubtful; see the notes after them.", "zero_of_the_shifts": "The blank only adds HfO₂ to HfO₂, which should shift nothing, yet its vacuum step lies 0.26 ± 0.05 V from that of the stack with no layer, for an unknown cause. So the zero of these shifts is unsure by about that much, and those from the blank were mostly more negative than the measured ones. This layer's mean shift is negative from the blank and positive from the stack with no layer, so the calculation doesn't show which way it moves a threshold.", "threshold_shift_of_all_cells_V": {"mean": -0.194, "standard_error": 0.071, "cells": 126, "mean_from_the_stack_with_no_layer": 0.079}, "r2SCAN": {"vacuum_step_hafnia_less_silica_eV": -1.426, "slab_gap_eV": 3.808, "highest_filled_state_shares": {"Si": 0.0, "O": 0.95, "Hf": 0.05, "Ge": 0.0, "Pr": 0.0}, "lowest_empty_state_shares": {"Si": 0.01, "O": 0.58, "Hf": 0.04, "Ge": 0.34, "Pr": 0.03}, "threshold_shift_V": -0.175, "largest_force_left_eV_per_angstrom": 0.092, "dopants": {"Ge": {"effective_coordination_number": 3.95, "oxygen_bond_angstrom": 1.76, "share_of_its_oxygens_on_Si": 0.26, "share_of_its_oxygens_on_Hf": 0.42}, "Pr": {"effective_coordination_number": 4.62, "oxygen_bond_angstrom": 2.399, "share_of_its_oxygens_on_Si": 0.18, "share_of_its_oxygens_on_Hf": 0.55}}, "Si_O_Si_bridges": 45, "oxygens_on_one_Si": 6, "O_O_bonds": 0}, "structure_from_the_learned_potentials": {"cell_angstrom": [10.5, 10.5, 29.0], "elements": "Si Si Si Si O Si O O O O O O O O Si O Si O O O O Si Si O Si O Si Si O Si O Si O O Si O O Si Si O Si O O O Si O Si O O O O O O O O Si O O O Si O O O O O O Si O O O Si O O O O Hf Hf Hf O O Hf O Hf O Hf O O Hf O O Hf Hf O O Hf Hf O O Hf Hf O O O O Hf O O Hf O Hf O O Hf O O O O O O O Hf O O O O Hf Hf O O O O O Hf Hf O O O O O O O O Hf Hf Ge O O O O O Pr O O Pr O O O Ge O Ge Ge O O O Ge Ge O", "tags": "10110101010010101001100110010000001010010001110011011111001011010101111012222222211112211112212111111122111221212121221211121121221112221212222211111111111111111111111", "positions_angstrom": [[4.743, 10.138, 11.795], [0.029, 0.477, 6.142], [3.403, 2.191, 11.503], [1.231, 1.119, 9.718], [0.359, 4.674, 5.503], [9.15, 2.433, 10.857], [9.82, 3.483, 7.525], [8.527, 1.076, 11.539], [0.684, 6.24, 7.713], [6.253, 10.213, 11.196], [0.181, 1.954, 5.491], [3.672, 9.9, 7.795], [9.767, 7.697, 10.072], [10.15, 7.222, 5.514], [4.309, 4.082, 9.347], [7.643, 7.976, 5.592], [10.213, 6.393, 9.094], [6.54, 6.491, 7.39], [8.519, 3.264, 5.222], [3.867, 9.74, 10.48], [0.376, 8.865, 12.461], [5.299, 6.483, 8.402], [2.772, 0.63, 7.193], [2.658, 3.407, 12.249], [7.831, 10.182, 11.027], [7.267, 3.893, 7.445], [9.726, 9.904, 8.663], [2.594, 4.908, 12.825], [4.418, 3.445, 7.894], [9.18, 8.419, 6.019], [9.658, 9.838, 5.343], [4.358, 3.107, 6.324], [4.987, 6.878, 5.312], [2.139, 1.494, 8.421], [10.224, 5.881, 13.867], [1.559, 10.446, 6.351], [4.456, 9.047, 12.974], [0.732, 6.16, 6.083], [6.57, 6.749, 5.802], [5.168, 7.993, 8.988], [3.713, 6.039, 5.974], [9.44, 8.628, 7.638], [3.912, 6.239, 7.578], [4.409, 2.885, 10.421], [3.784, 8.841, 9.146], [2.924, 6.053, 11.722], [8.556, 4.02, 8.4], [9.779, 0.637, 7.587], [4.319, 1.132, 12.318], [9.487, 6.644, 12.634], [2.232, 6.563, 5.581], [0.004, 2.109, 10.043], [5.425, 5.283, 9.493], [8.409, 8.958, 11.929], [8.241, 3.176, 9.743], [9.749, 7.998, 11.719], [7.074, 5.351, 5.152], [8.817, 5.601, 8.723], [9.326, 3.417, 12.118], [9.993, 3.36, 5.914], [0.758, 5.815, 10.208], [2.201, 1.254, 10.974], [3.708, 4.437, 5.626], [0.602, 10.104, 9.517], [3.584, 1.677, 6.235], [1.127, 5.261, 13.412], [7.146, 3.866, 5.82], [2.89, 4.817, 9.482], [2.672, 7.637, 9.518], [8.354, 10.058, 9.506], [2.348, 6.164, 10.191], [5.812, 2.971, 5.59], [2.676, 3.003, 18.241], [0.76, 6.701, 23.796], [7.763, 6.7, 23.788], [4.263, 0.082, 22.318], [6.012, 2.746, 23.418], [7.762, 0.084, 22.32], [6.012, 4.217, 22.026], [9.514, 6.745, 21.833], [9.511, 2.746, 23.425], [5.744, 2.05, 15.536], [4.453, 9.666, 17.986], [0.874, 2.833, 19.917], [0.645, 9.625, 18.435], [6.013, 6.744, 21.833], [9.513, 4.217, 22.034], [4.25, 4.368, 18.749], [2.67, 6.898, 15.471], [4.244, 5.735, 20.256], [7.81, 9.766, 18.412], [7.763, 5.332, 22.315], [7.758, 3.894, 23.846], [0.683, 5.606, 19.984], [0.763, 5.334, 22.321], [7.818, 4.394, 18.557], [4.331, 2.88, 20.108], [7.727, 8.198, 19.951], [0.974, 4.199, 18.353], [2.587, 1.568, 19.712], [5.953, 3.139, 18.108], [6.024, 5.675, 18.358], [2.509, 1.497, 21.836], [2.511, 9.47, 22.034], [9.587, 1.854, 19.74], [0.803, 0.353, 20.159], [10.313, 6.959, 15.149], [0.76, 0.084, 22.321], [6.014, 1.494, 21.835], [5.97, 7.132, 19.694], [2.508, 6.748, 21.837], [0.358, 1.898, 14.001], [4.262, 5.332, 22.317], [2.643, 5.55, 18.31], [4.264, 6.699, 23.791], [4.325, 0.328, 20.127], [9.511, 9.468, 22.029], [4.263, 3.891, 23.844], [8.307, 1.835, 14.411], [6.013, 9.466, 22.029], [5.999, 1.699, 19.774], [7.743, 2.872, 19.921], [7.814, 5.619, 20.213], [0.762, 1.451, 23.796], [9.1, 5.903, 18.027], [9.427, 7.061, 19.677], [2.512, 2.746, 23.421], [7.734, 0.371, 20.152], [7.761, 9.142, 23.846], [0.759, 9.144, 23.846], [2.543, 0.028, 18.224], [4.345, 4.478, 16.534], [2.358, 6.995, 19.67], [2.511, 7.996, 23.422], [4.263, 9.141, 23.845], [0.762, 3.894, 23.848], [0.688, 8.228, 19.978], [7.762, 1.451, 23.795], [4.098, 8.115, 19.302], [4.261, 1.449, 23.79], [2.512, 4.218, 22.032], [9.512, 1.497, 21.839], [6.012, 7.994, 23.418], [9.511, 7.995, 23.419], [1.241, 7.728, 16.036], [3.57, 4.838, 14.113], [7.302, 4.516, 16.34], [6.418, 10.321, 14.064], [1.38, 4.477, 16.301], [6.007, 0.445, 18.158], [7.709, 6.949, 16.284], [9.584, 3.342, 18.214], [1.567, 7.81, 17.77], [10.084, 10.284, 14.094], [6.278, 8.372, 17.917], [9.34, 4.634, 14.454], [9.59, 0.493, 18.269], [9.542, 2.993, 13.816], [4.39, 9.497, 16.0], [7.068, 0.903, 15.251], [2.854, 5.135, 15.689], [0.78, 9.407, 15.928], [9.372, 8.46, 18.024], [6.165, 7.576, 14.87], [5.276, 9.022, 14.545], [5.868, 3.56, 16.352], [7.926, 10.286, 16.285]]}, "structure_after_r2SCAN": {"cell_angstrom": [10.5, 10.5, 29.0], "elements": "Si Si Si Si O Si O O O O O O O O Si O Si O O O O Si Si O Si O Si Si O Si O Si O O Si O O Si Si O Si O O O Si O Si O O O O O O O O Si O O O Si O O O O O O Si O O O Si O O O O Hf Hf Hf O O Hf O Hf O Hf O O Hf O O Hf Hf O O Hf Hf O O Hf Hf O O O O Hf O O Hf O Hf O O Hf O O O O O O O Hf O O O O Hf Hf O O O O O Hf Hf O O O O O O O O Hf Hf Ge O O O O O Pr O O Pr O O O Ge O Ge Ge O O O Ge Ge O", "tags": "10110101010010101001100110010000001010010001110011011111001011010101111012222222211112211112212111111122111221212121221211121121221112221212222211111111111111111111111", "positions_angstrom": [[4.781, 10.23, 11.733], [0.029, 0.477, 6.142], [3.403, 2.263, 11.501], [1.23, 1.141, 9.716], [0.359, 4.674, 5.503], [9.182, 2.491, 10.843], [9.82, 3.483, 7.525], [8.581, 1.143, 11.558], [0.684, 6.24, 7.713], [6.27, 10.366, 11.105], [0.181, 1.954, 5.491], [3.672, 9.9, 7.795], [9.79, 7.756, 10.032], [10.15, 7.222, 5.514], [4.284, 4.1, 9.326], [7.643, 7.976, 5.592], [10.211, 6.416, 9.087], [6.54, 6.491, 7.39], [8.519, 3.264, 5.222], [3.871, 9.764, 10.464], [0.413, 9.096, 12.304], [5.299, 6.483, 8.402], [2.772, 0.63, 7.193], [2.754, 3.532, 12.247], [7.854, 10.268, 11.023], [7.267, 3.893, 7.445], [9.726, 9.904, 8.663], [2.826, 5.074, 12.7], [4.418, 3.445, 7.894], [9.18, 8.419, 6.019], [9.658, 9.838, 5.343], [4.358, 3.107, 6.324], [4.987, 6.878, 5.312], [2.139, 1.494, 8.421], [10.516, 6.115, 13.819], [1.559, 10.446, 6.351], [4.629, 9.166, 12.949], [0.732, 6.16, 6.083], [6.57, 6.749, 5.802], [5.162, 7.988, 9.002], [3.713, 6.039, 5.974], [9.44, 8.628, 7.638], [3.912, 6.239, 7.578], [4.405, 2.91, 10.396], [3.788, 8.858, 9.131], [3.118, 6.142, 11.524], [8.556, 4.02, 8.4], [9.779, 0.637, 7.587], [4.306, 1.188, 12.3], [9.666, 6.813, 12.628], [2.232, 6.563, 5.581], [0.003, 2.137, 9.997], [5.404, 5.291, 9.496], [8.393, 9.003, 11.884], [8.227, 3.191, 9.744], [9.793, 8.146, 11.669], [7.074, 5.351, 5.152], [8.817, 5.601, 8.723], [9.437, 3.542, 12.033], [9.993, 3.36, 5.914], [0.773, 5.864, 10.202], [2.18, 1.343, 10.985], [3.708, 4.437, 5.626], [0.607, 10.127, 9.511], [3.584, 1.677, 6.235], [1.424, 5.568, 13.322], [7.146, 3.866, 5.82], [2.843, 4.81, 9.396], [2.637, 7.684, 9.416], [8.368, 10.122, 9.5], [2.361, 6.199, 10.079], [5.812, 2.971, 5.59], [3.088, 3.427, 18.038], [1.196, 7.144, 23.574], [8.2, 7.144, 23.567], [4.699, 0.525, 22.096], [6.448, 3.189, 23.197], [8.199, 0.527, 22.098], [6.449, 4.66, 21.804], [9.951, 7.188, 21.611], [9.948, 3.189, 23.203], [6.189, 2.44, 15.339], [4.868, 10.081, 17.852], [1.289, 3.264, 19.712], [1.071, 10.02, 18.191], [6.45, 7.188, 21.611], [9.949, 4.66, 21.812], [4.679, 4.776, 18.524], [3.058, 7.242, 15.253], [4.703, 6.145, 20.028], [8.239, 10.15, 18.229], [8.199, 5.775, 22.094], [8.195, 4.337, 23.624], [1.128, 6.032, 19.802], [1.199, 5.777, 22.099], [8.276, 4.792, 18.34], [4.769, 3.298, 19.886], [8.175, 8.613, 19.743], [1.365, 4.628, 18.154], [2.996, 1.998, 19.486], [6.389, 3.549, 17.891], [6.491, 6.103, 18.124], [2.945, 1.94, 21.614], [2.948, 9.913, 21.813], [10.015, 2.247, 19.51], [1.214, 0.786, 19.922], [10.647, 7.24, 15.059], [1.197, 0.527, 22.099], [6.45, 1.937, 21.614], [6.408, 7.527, 19.489], [2.945, 7.191, 21.616], [0.745, 2.173, 13.803], [4.699, 5.776, 22.095], [3.075, 5.953, 18.107], [4.7, 7.142, 23.569], [4.762, 0.751, 19.889], [9.948, 9.911, 21.808], [4.7, 4.334, 23.622], [8.746, 2.002, 14.369], [6.45, 9.909, 21.807], [6.44, 2.125, 19.543], [8.177, 3.296, 19.711], [8.244, 6.045, 19.987], [1.198, 1.894, 23.574], [9.638, 6.24, 17.855], [9.885, 7.468, 19.468], [2.948, 3.189, 23.199], [8.176, 0.802, 19.937], [8.197, 9.586, 23.624], [1.196, 9.587, 23.625], [2.953, 0.44, 18.019], [4.786, 4.878, 16.318], [2.792, 7.406, 19.46], [2.947, 8.439, 23.201], [4.699, 9.584, 23.623], [1.199, 4.337, 23.627], [1.125, 8.666, 19.767], [8.199, 1.894, 23.573], [4.52, 8.528, 19.134], [4.698, 1.892, 23.568], [2.949, 4.662, 21.81], [9.948, 1.94, 21.617], [6.449, 8.438, 23.197], [9.948, 8.438, 23.197], [1.619, 8.025, 15.862], [3.9, 5.091, 13.906], [7.738, 4.939, 16.153], [6.599, 10.64, 13.923], [1.791, 4.862, 16.117], [6.462, 0.852, 17.929], [8.065, 7.392, 16.207], [10.01, 3.69, 17.985], [1.965, 8.157, 17.584], [10.44, 10.58, 13.997], [6.685, 8.772, 17.753], [9.721, 4.818, 14.39], [9.999, 0.866, 18.031], [9.889, 3.217, 13.696], [4.714, 9.804, 15.899], [7.387, 1.147, 15.087], [3.272, 5.486, 15.49], [1.172, 9.715, 15.758], [9.78, 8.823, 17.799], [6.496, 7.879, 14.751], [5.551, 9.276, 14.445], [6.319, 3.961, 16.134], [8.283, 10.457, 16.04]]}, "notes_on_the_results": {"known_limit": "Where our DFT code holds a lanthanide's 4f shell in the core, it uses pslibrary's PAW files with an added f projector. That projector was set by agreement with VASP, so a repeat in VASP isn't wholly independent. "}, "run_times": ["melt and quench of 2 cells with the learned potential PET-MAD, 64 runs (167 atoms): 2,354 to 7,652 s each on 4 vCPUs (AMD EPYC, Intel Xeon).", "r²SCAN relaxation in our DFT code, 128 runs (167 atoms): 115 to 1,089 s each on 16 vCPUs (AMD EPYC, Intel Xeon).", "HSE06 single point in our DFT code, 4 runs (167 atoms): 449 to 905 s each on 16 vCPUs (AMD EPYC, Intel Xeon)."]}